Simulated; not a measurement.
{"material": "perovskite BaTiO₃ with 1 Pb for Ba in 8 formula units, stress-free", "wanted": "its permittivity, soft modes and gap, as a capacitor's dielectric", "series": ["perovskite BaTiO₃ with 1 M for Ba in 8 formula units, stress-free: M changes", "perovskite ATiO₃ with 1 Pb for A in 8 formula units, stress-free: A changes", "perovskite BaTiO₃ with n times 1 Pb for Ba, with its cations in a quasi-random order, stress-free: the share changes"], "method": "Plane-wave PAW DFT in VASP 6.6.1 (a patched build, r10), at 0 K and without spin, in a neutral periodic cell, Ba₇PbTi₈O₂₄. It has a cutoff of 600 eV, mostly the GW potentials, a correction for Pulay stress, and 8 k-points, moved a quarter of a step off Γ. The learned potential PET-MAD searched for distortions from 34 shaken starts, and PBEsol relaxed its lowest 3 minima and went on from the lowest. Each functional relaxed the atoms and the lattice itself, and went on downhill wherever a vibration at Γ was unstable, alone or with a strain, whose stiffness was taken from the learned potential. So only distortions with this cell's period were tried. Force constants are by central differences: along all 117 directions in PBEsol, and along the soft and polar ones (12 in r²SCAN+rVV10 and 12 in the LDA) in the others, with PBEsol's between the rest. Optical permittivities and Born charges are by perturbation theory, which VASP doesn't have for meta-GGAs. So each permittivity that is labelled r²SCAN+rVV10 has that functional's structure and forces, but PBEsol's optical part and Born charges on that structure. For fields of 1 MV/cm, the atoms are relaxed at fixed strain under the field's forces on their zero-field Born charges, with the symmetry that the field leaves. Gaps are on a finer mesh through Γ. A hybrid's is for the r²SCAN+rVV10 structure, as PBEsol's gap there plus the hybrid's change from it on a coarse mesh. The dielectric-dependent hybrid is PBE0 with its share of exact exchange set to 1 over PBEsol's mean optical permittivity there.", "definitions": "Permittivities are relative and at fixed strain, for one domain with classical ions at 0 K, and have no part from moving walls, hopping defects or carriers. a, b and c are the conventional axes of the ideal perovskite structure, as this cell deforms them. Where it shears them, values along a, b and c are along the three perpendicular directions that lie nearest to them. A mean is a third of the trace. A numerical range is for every force constant being 0.1 eV/Å² stiffer or softer, and a permittivity is given as over a value where a direction that carries a dipole is too flat to resolve. The permittivity between two fields is the change in electric displacement over the change in field, each applied to the relaxed cell. An axis's soft mode is the lowest transverse vibration that gives at least a tenth of the ions' permittivity along it, or else the one that gives most. Where several give about a tenth, a slight change in the forces can change which that is. A negative frequency is an imaginary one. A polar distortion is one that allows a polarisation which the ions on their ideal sites wouldn't, and may be only a dopant's off-centring. Shifts are from the nearest ideal sites, less the anions' mean shift. Their polarisation has no part from the electrons, and includes that of the atoms that move around a dopant or vacancy, which isn't ferroelectricity. Space groups hold within 0.012 Å, and coordinations are Hoppe's effective ones. A cell's framework is the bonds of the cations on Ti's sites, up to 1.3 times each one's mean length. The cell counts as its phase while it keeps most of the ideal framework's bonds, gains few others, and keeps roughly its shape, so it may be tilted, distorted, or rebuilt around a dopant.", "known_errors": ["Against measurements, where the first method is judged by marks that were set beforehand. In these checks alone, a cell with any polar distortion counts as having a 1/ε of 0, since none of the measured crystals is ferroelectric.", "1/ε of titanates and KTaO₃ at room temperature, in r²SCAN+rVV10, PBEsol and the LDA: 5 values are off by a mean 46%, 61% and 32%, or with signs −43%, −61% and −12% (mark 20%). That misses. Scored again afterwards, with each polar cell's own permittivity: 5 values are off by a mean 36%, 42% and 32%, or with signs −33%, −41% and −12%.", "1/ε of rutile, titanates and BaZrO₃ under 50 K, in r²SCAN+rVV10, PBEsol and the LDA: 6 values are off by a mean 32%, 49% and 31%, or with signs −27%, −49% and −2.7% (mark 20%). That misses.", "1/ε between undoped oxides or their axes, in r²SCAN+rVV10, PBEsol and the LDA: 20 changes are off by 23%, 24% and 26% of their mean size (mark 50%); the sign is right in 20, 20 and 20 of 20 (mark 80%). That passes. Scored again afterwards, with each polar cell's own permittivity: 20 changes are off by 24%, 26% and 26% of their mean size; the sign is right in 20, 19 and 20 of 20.", "1/ε with doping or alloying, in rutile, perovskites and MgO, where Al in rutile has only a sign, in r²SCAN+rVV10, PBEsol and the LDA: 7 changes are off by 132%, 122% and 136% of their mean size (mark 50%); the sign is right in 8, 5 and 7 of 10 (mark 80%). That misses. Scored again afterwards, with each polar cell's own permittivity: 7 changes are off by 62%, 72% and 63% of their mean size; the sign is right in 8, 6 and 7 of 10.", "Whether a crystal, alloy or strained film is ferroelectric when cold, in r²SCAN+rVV10, PBEsol and the LDA: it's right in 17, 15 and 17 of 19 (mark 80%). That passes.", "SrTiO₃'s permittivity between ±1 MV/cm at room temperature, from a fit that is probably extrapolated, and which of two directions in rutile a field lowers more, in r²SCAN+rVV10, PBEsol and the LDA: 1 value is off by 39%, 54% and 17%, or with signs 39%, 54% and 17% (mark 30%); the sign is right in 1, 1 and 1 of 1 (mark 100%). That misses.", "Undoped oxides' soft modes at room temperature, in r²SCAN+rVV10, PBEsol and the LDA: 11 values are off by a mean 17%, 27% and 15%, or with signs −14%, −27% and −9% (mark 15%). That misses.", "Undoped oxides' lattice constants at room temperature, in r²SCAN+rVV10, PBEsol and the LDA: 12 values are off by a mean 0.2%, 0.3% and 1.2%, or with signs −0.2%, −0.3% and −1.2% (mark 0.5%). That passes.", "Undoped oxides' optical permittivity, which for the first method is PBEsol's on its structure, in r²SCAN+rVV10, PBEsol and the LDA: 7 values are off by a mean 15%, 16% and 15%, or with signs 15%, 16% and 15% (mark 10%). That misses.", "Undoped oxides' gaps, mostly optical ones, in HSE06, the dielectric-dependent hybrid, r²SCAN+rVV10, PBEsol and the LDA: 18 values are off by a mean 8%, 6%, 29%, 42% and 40%, or with signs −2.6%, 3.0%, −29%, −42% and −40% (mark 10%); 11 changes are off by 38%, 20%, 38%, 48% and 43% of their mean size (mark 50%); the sign is right in 10, 11, 10, 9 and 10 of 11 (mark 80%). That passes.", "A ferroelectric cell's permittivity is that of one frozen domain. So a dopant or strain that makes it more polar can lower it here, and yet raise it at room temperature, by bringing the Curie point nearer. No such permittivity has a check against measurements.", "A finer k-mesh moved a soft mode's force constant by up to 0.1 eV/Å² in rutile, anatase and SrTiO₃, which is about 3% of a permittivity of 100, and 30% of one of 1,000. Equivalent axes can differ by as much. Four cases were repeated whole on finer meshes, which moved their gaps by under 1%.", "In the first 63 repeats in Quantum ESPRESSO, with other potentials, PBEsol's 1/ε differed by a median 3%. Soft crystals differed more: KTaO₃'s permittivity was about 330 here and 2,500 there, and BaO's 109 and 75.", "A doped cell is one arrangement, and not an average over them. So the arrangement, and the cell's shape, can decide the sign of a change, and of a trend with the share.", "The learned potential slightly favours polar forms. Of the first 135 cells that were searched again from another seed, two ended lower, by 1 and 4 meV per formula unit. "], "doubts": ["Some of these results are doubtful; see the notes after them."], "static_permittivity_along_a_b_c": {"r²SCAN+rVV10": [64.5, 64.5, 64.5], "PBEsol": [72.8, 72.8, 72.8], "LDA": [111, 111, 111]}, "mean_static_permittivity": {"r²SCAN+rVV10": 64.5, "PBEsol": 72.8, "LDA": 111}, "principal_static_permittivities": {"r²SCAN+rVV10": [32.4, 80.6, 80.6], "PBEsol": [37.4, 90.5, 90.5], "LDA": [57.0, 138, 138]}, "optical_permittivity_along_a_b_c": {"PBEsol on the r²SCAN+rVV10 structure": [6.12, 6.12, 6.12], "PBEsol": [6.19, 6.19, 6.19], "LDA": [6.45, 6.45, 6.45]}, "along c (the most polarisable axis in PBEsol)": {"static_permittivity's_numerical_range": {"r²SCAN+rVV10": [62.2, 67.1], "PBEsol": [69.9, 76.1], "LDA": [105, 118]}, "permittivity_between_fields_of_±1_MV_per_cm": {"r²SCAN+rVV10": 76.6, "PBEsol": 319, "LDA": 294}, "polarisation_gained_in_each_field_uC_per_cm2": {"r²SCAN+rVV10": [8.58, 4.82], "PBEsol": [50.97, 5.32], "LDA": [44.86, 7.03]}, "energy_stored_in_each_field_J_per_cm3": {"r²SCAN+rVV10": [5.07, 2.29], "PBEsol": [6.16, 2.52], "LDA": [4.2, 3.18]}}, "soft_mode_along_a_b_c_per_cm": {"r²SCAN+rVV10": [50, 50, 50], "PBEsol": [48, 48, 48], "LDA": [48, 48, 48]}, "its_share_of_the_ions'_permittivity": {"r²SCAN+rVV10": [0.23, 0.23, 0.23], "PBEsol": [0.22, 0.22, 0.22], "LDA": [0.26, 0.26, 0.26]}, "the_cell's_lowest_and_highest_optical_vibration_per_cm": {"PBEsol": [48, 772]}, "gap_eV": {"r²SCAN+rVV10": 2.76, "PBEsol": 2.34, "LDA": 2.16, "HSE06": 3.88, "dielectric-dependent hybrid": 3.84}, "dielectric-dependent_hybrid's_share_of_exact_exchange": 0.163, "space_group": {"r²SCAN+rVV10": "R3m, with a polar distortion", "PBEsol": "R3m, with a polar distortion", "LDA": "R3m, with a polar distortion"}, "a_b_c_A": {"r²SCAN+rVV10": [3.998, 3.998, 3.998], "PBEsol": [3.984, 3.984, 3.984], "LDA": [3.942, 3.942, 3.942]}, "angles_deg": {"r²SCAN+rVV10": [90.2, 89.8, 90.2], "PBEsol": [90.2, 89.8, 90.2], "LDA": [90.1, 89.9, 90.1]}, "volume_per_formula_unit_A3": {"r²SCAN+rVV10": 63.93, "PBEsol": 63.25, "LDA": 61.27}, "mean_polar_shift_of_Ti_along_a_b_c_A": {"r²SCAN+rVV10": [-0.109, 0.109, -0.109], "PBEsol": [-0.105, 0.105, -0.105], "LDA": [-0.081, 0.081, -0.081]}, "polarisation_of_the_ions'_shifts_by_formal_charges_uC_per_cm2": {"r²SCAN+rVV10": 25.3, "PBEsol": 24.7, "LDA": 19.6}, "mean_angle_at_the_anions_that_join_octahedra_deg": {"r²SCAN+rVV10": 171.8, "PBEsol": 172.0, "LDA": 173.7}, "what_explains_them_in_r²SCAN+rVV10": {"by_element": {"Ba": {"mean_bond_A": 2.825, "shortest_bond_A": 2.747, "coordination": 11.9, "largest_shift_A": 0.12, "mean_PBEsol_born_charge_along_a_b_c_e": [2.82, 2.82, 2.82]}, "Pb": {"mean_bond_A": 2.759, "shortest_bond_A": 2.583, "coordination": 10.5, "largest_shift_A": 0.28, "mean_PBEsol_born_charge_along_a_b_c_e": [3.56, 3.56, 3.56]}, "Ti": {"mean_bond_A": 1.95, "shortest_bond_A": 1.867, "coordination": 5.2, "largest_shift_A": 0.22, "mean_PBEsol_born_charge_along_a_b_c_e": [6.2, 6.2, 6.2]}, "O": {"largest_shift_A": 0.04, "mean_PBEsol_born_charge_along_a_b_c_e": [-3.04, -3.04, -3.04]}}, "framework's_bonds": {"ideal": 48, "lost": 0, "new": 0}, "valence_edge": {"over_the_mean_potential_at_the_oxygen_cores_eV": 122.08, "elements'_shares": {"O": 0.99}}, "conduction_edge": {"over_the_mean_potential_at_the_oxygen_cores_eV": 124.84, "elements'_shares": {"Ti": 0.89, "O": 0.09}}}, "changes": {"from": "perovskite BaTiO₃, stress-free", "1000 over the mean static permittivity": {"r²SCAN+rVV10": -5.0, "PBEsol": -4.2, "LDA": -2.2, "methods_agree_on_the_sign": "yes"}, "the permittivity between fields of ±1 MV/cm along the most polarisable axis": {"r²SCAN+rVV10": 23.2, "PBEsol": 252.6, "LDA": 35.0, "methods_agree_on_the_sign": "yes"}, "the gap, in eV": {"r²SCAN+rVV10": 0.01, "PBEsol": 0.02, "LDA": 0.03, "HSE06": 0.01, "dielectric-dependent hybrid": -0.04, "methods_agree_on_the_sign": "no"}}, "r²SCAN+rVV10_structure": {"cell_A": [[7.997, -0.013, 0.013], [-0.012, 7.997, -0.013], [0.012, -0.013, 7.997]], "fractional_positions": {"Ba": "0.9977 0.0023 0.9957; 0.9984 0.5031 0.9969; 0.9977 0.5043 0.4977; 0.4969 0.0016 0.9969; 0.4957 0.0023 0.4977; 0.4959 0.5041 0.9959; 0.4969 0.5031 0.4984", "Pb": "0.9843 0.0157 0.4843", "Ti": "0.2422 0.2582 0.2418; 0.2393 0.2568 0.7393; 0.2393 0.7607 0.2432; 0.2387 0.7613 0.7387; 0.7411 0.2589 0.2411; 0.7418 0.2582 0.7422; 0.7418 0.7578 0.2418; 0.7432 0.7607 0.7393", "O": "0.2517 0.2467 0.0077; 0.0054 0.2433 0.2567; 0.2521 0.9941 0.2537; 0.2521 0.2463 0.5059; 0.0059 0.2463 0.7521; 0.2545 0.9938 0.7545; 0.2525 0.7475 0.0082; 0.0059 0.7479 0.2537; 0.2517 0.4923 0.2533; 0.2545 0.7455 0.5062; 0.0062 0.7455 0.7545; 0.2525 0.4918 0.7525; 0.7532 0.2468 0.0065; 0.5065 0.2468 0.2532; 0.7567 0.9946 0.2567; 0.7567 0.2433 0.5054; 0.5077 0.2467 0.7517; 0.7537 0.9941 0.7521; 0.7533 0.7483 0.0077; 0.5077 0.7483 0.2533; 0.7532 0.4935 0.2532; 0.7537 0.7479 0.5059; 0.5082 0.7475 0.7525; 0.7533 0.4923 0.7517"}}, "notes_on_the_results": {"doubts": ["In PBEsol and the LDA a field of 1 MV/cm seems to switch the cell to another polarisation or form, which may even lie slightly lower, so the permittivity between the fields includes that jump, and may not be reversible.", "In r²SCAN+rVV10 a field of 1 MV/cm polarises it over 50% more than its static permittivity would, so it's probably driven into or near another form, and may not come back.", "In r²SCAN+rVV10, PBEsol and the LDA the cell is polar, so its permittivity may be a frozen ferroelectric's, and far from that at room temperature."]}, "run_times": ["a search with the learned potential PET-MAD, 3 runs (20 to 40 atoms): 76 to 474 s each on 16 vCPUs (AMD EPYC).", "PBEsol relaxation in VASP, 6 runs (40 atoms): 422 to 1,324 s each on 32 vCPUs (AMD EPYC, Intel Xeon).", "PBEsol forces on displaced atoms in VASP, 3 runs (40 atoms): 1,993 to 3,108 s each on 32 vCPUs (AMD EPYC).", "r²SCAN+rVV10 relaxation in VASP, 2 runs (40 atoms): 991 to 1,454 s each on 32 vCPUs (AMD EPYC).", "PBEsol permittivity and Born charges by perturbation theory in VASP, 2 runs (40 atoms): 1,811 to 2,447 s each on 32 vCPUs (AMD EPYC).", "r²SCAN+rVV10 forces on displaced atoms in VASP, 2 runs (40 atoms): 1,209 to 2,347 s each on 32 vCPUs (AMD EPYC).", "r²SCAN+rVV10 relaxation under constant forces in VASP, 3 runs (40 atoms): 1,144 to 2,546 s each on 32 vCPUs (AMD EPYC, Intel Xeon).", "r²SCAN+rVV10 levels on a fine mesh in VASP (40 atoms): 682 s on 32 vCPUs (Intel Xeon).", "PBEsol relaxation under constant forces in VASP, 4 runs (40 atoms): 408 to 1,326 s each on 32 vCPUs (AMD EPYC, Intel Xeon).", "PBEsol levels on a fine mesh in VASP, 2 runs (40 atoms): 517 to 693 s each on 32 vCPUs (AMD EPYC).", "LDA relaxation in VASP (40 atoms): 576 s on 32 vCPUs (AMD EPYC).", "LDA forces on displaced atoms in VASP (40 atoms): 1,134 s on 32 vCPUs (AMD EPYC).", "LDA permittivity and Born charges by perturbation theory in VASP (40 atoms): 4,821 s on 32 vCPUs (Intel Xeon).", "LDA relaxation under constant forces in VASP, 2 runs (40 atoms): 536 to 860 s each on 32 vCPUs (AMD EPYC, Intel Xeon).", "LDA levels on a fine mesh in VASP (40 atoms): 520 s on 32 vCPUs (AMD EPYC).", "HSE06 single point in VASP, 3 runs (20 to 40 atoms): 410 to 1,471 s each on 32 vCPUs (AMD EPYC, Intel Xeon).", "dielectric-dependent hybrid single point in VASP (40 atoms): 994 s on 32 vCPUs (AMD EPYC).", "PBEsol relaxation in VASP, 6 runs (20 atoms): 95 to 377 s each on 16 vCPUs (AMD EPYC, Intel Xeon).", "PBEsol forces on displaced atoms in VASP, 3 runs (20 atoms): 767 to 895 s each on 16 vCPUs (AMD EPYC).", "r²SCAN+rVV10 relaxation in VASP, 2 runs (20 atoms): 628 to 903 s each on 16 vCPUs (AMD EPYC).", "PBEsol permittivity and Born charges by perturbation theory in VASP, 2 runs (20 atoms): 1,120 to 1,710 s each on 16 vCPUs (AMD EPYC, Intel Xeon).", "r²SCAN+rVV10 forces on displaced atoms in VASP, 4 runs (20 atoms): 616 to 859 s each on 16 vCPUs (AMD EPYC, Intel Xeon).", "LDA relaxation in VASP, 2 runs (20 atoms): 174 to 854 s each on 16 vCPUs (AMD EPYC, Intel Xeon).", "LDA forces on displaced atoms in VASP, 2 runs (20 atoms): 547 to 1,448 s each on 16 vCPUs (AMD EPYC).", "PBEsol levels on a fine mesh in VASP, 2 runs (20 atoms): 129 to 291 s each on 16 vCPUs (AMD EPYC, Intel Xeon)."]}